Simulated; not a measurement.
{"formula": "Mn2Fe4Ga2C", "space_group": "P4/mmm", "property": "magnetic ground state among collinear orders", "method": {"name": "r²SCAN", "program": "dft", "known_error": "On metals of V to Ni other than oxides and halides in our tests, it told rightly whether a magnet has a net moment or is an antiferromagnet in 82 of 96, made strong magnets' net moments 14% too large on average, and gave moments to 13 of 22 that have no magnetic order. Its competing phases and elements may have used any of our builds. Put on one zero, their energies agreed within 0.13 meV per atom in nine of ten, but about one magnetic run in fifty ended in another state."}, "notes": ["The moments are spins alone, and a site's is that within a sphere whose radius is about 0.4 of its atom's shortest bond.", "A label such as Fe1 counts that element's sites, in the structure's order.", "Moments that are too large can reverse the polarisation's sign, as they do in iron.", "r²SCAN puts the magnetic metals Cr, Fe and Co too low in energy beside many of their compounds, so one that has been made can seem unstable, most of all where that element is among its competing phases.", "In our tests r²SCAN made most magnetic metals' net moments too large, a few by over half. A weak moment can be several times too large, and even a large one may not be real."], "caution": "Some of these results are doubtful; see the notes after them.", "structure": {"cell": {"a": 4.016, "c": 6.741}, "sites": [["Mn", "2e", 0, 0.5, 0.5], ["Fe", "2f", 0, 0.5, 0], ["Fe", "2g", 0, 0, 0.2147], ["Ga", "2h", 0.5, 0.5, 0.2347], ["C", "1b", 0, 0, 0.5]], "relaxed_in": "r²SCAN", "starting_structure": "a calculated one, made by putting other elements into a structure from the Materials Project or the Crystallography Open Database and relaxing it with the learned potential PET-OMat"}, "values": {"magnetic_order": "ferromagnetic", "kind_of_order_is_decided_in_this_method": true, "net_moment_μB_per_formula_unit": 16.5, "magnetisation_T": 1.77, "site_moments_μB": {"Mn": 2.96, "Fe1": 2.8, "Fe2": 2.44, "Ga": -0.14, "C": -0.22}, "spin_polarisation_at_fermi_level_percent": -27, "list_of_orders": [{"order": "parallel spins", "energy_meV_per_magnetic_atom": 0}, {"order": "Fe opposed to Mn (spins opposed in none of the Fe1–Fe2 pairs at 2.48 Å, all of the Fe2–Mn pairs at 2.78 Å and none of the Mn–Mn pairs at 2.84 Å)", "energy_meV_per_magnetic_atom": 27}, {"order": "spins opposed in none of the Fe1–Fe2 pairs at 2.48 Å, half of the Fe2–Mn pairs at 2.78 Å and none of the Mn–Mn pairs at 2.84 Å", "energy_meV_per_magnetic_atom": 32}, {"order": "spins opposed in all of the Fe1–Fe2 pairs at 2.48 Å, none of the Fe2–Mn pairs at 2.78 Å and none of the Mn–Mn pairs at 2.84 Å", "energy_meV_per_magnetic_atom": 251}]}, "ground_state": {"method": "r²SCAN", "program": "dft", "energy_above_hull_meV_per_atom": 42}, "notes_on_the_results": {"notes": ["By their coarse meshes of k-points, the list's energies can be several meV off.", "The polarisation is averaged over about 0.1 eV, and is negative since it favours the minority spin.", "This is the lowest state found from 21 collinear starts. The list's distances and energies, per Mn or Fe atom, are from rougher runs with fewer k-points, on the structure relaxed from parallel spins. With the two compared states relaxed and with the full k-points, the best other state lies 24 meV per Mn or Fe atom higher. The list leaves out further states, from +62 up."]}}